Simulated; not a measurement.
{"property": "binding energies and charge levels of a defect pair", "host": "germanium", "formula": "Ge", "space_group": "Fd-3m", "defect": "As on a site of Ge next to As on a site of Ge", "symbol": "As_Ge–As_Ge", "method": "The defects' values and the gaps are calculated by DFT, and not measured. The main ones are the hybrid HSE06's, with r²SCAN's beside them where those were obtained. The program is the DFT code, a plane-wave PAW code, at 420 eV, with one mean-value k-point in each supercell. In every functional the cell is held at r²SCAN's lattice, and the host's sites and the distances between them are r²SCAN's. At each charge r²SCAN relaxed many starts in the small cell (sites, bonds made or broken, spins and random moves), and the best of those in the main cell. HSE06 then relaxed the best few at the charges that might be stable, with further starts where a carrier might settle on one atom. In the main cell the lowest states' energies add r²SCAN's change from that k-point to a 2×2×2 mesh. Charged cells have Kumagai and Oba's correction (Phys. Rev. B 89, 195205), by our own code, with the static permittivity. Band edges are the perfect crystal's in the same functional, a hybrid's from a coarse mesh plus r²SCAN's change to a fine one, and they aren't shifted to the measured gap. As a check of the size, r²SCAN's lowest structures were relaxed again in the large cell. There is no spin–orbit coupling, dispersion term or vibrational energy. Each run's spin is collinear and fixed. Open shells with no net spin were tried only on dangling bonds in a covalent crystal, or where some moments had turned over by themselves. Holes on separate anions were mostly tried only with parallel spins, so their net spin is undecided.", "known_error": "Against 60 measured levels of pairs, most of them in Si and none a deep one in an oxide, this method's HSE06 missed by 0.09 eV on average and by at most 0.42, so close levels or spins may be in the wrong order, and 14 of the 60 came out metastable or at or beyond a band's edge. Against 18 measured binding energies HSE06 missed by 0.21 eV on average and by at most 0.74, nearly always binding too strongly. Other functionals' values weren't checked against measurements. Levels in wide-gap oxides and nitrides are probably less sure, since they move with the share of exact exchange. The large cell moved about 95% of r²SCAN's levels and bindings by 0.09 eV or less, though it tends to move a layered host's further. Searching 61 defects again, with three times the random moves, found a lower state in HSE06 for 5 of them, by 0.2 to 0.5 eV, and at 7 of 183 stable charges.", "definitions": "The two parts are nearest neighbours of their kinds of site, and an interstitial lies beside its partner or on an atom beside it. A binding energy is the separate parts' energy less the pair's, so it's positive where they attract. At a fixed charge the parts share it in the cheapest way that their counted states allow, which may leave a hole (h⁺) or an electron (e⁻) to the crystal. At a given Fermi level each has its own stable charge, and electrons come and go at that level. A neutral defect is the lowest of its neutral state and its charged ones with their carriers given to the crystal, at the band's edge or self-trapped. Each charge has the lowest sites, shape and spin that were found for it, so a level may join states on unlike sites. Levels are thermodynamic. Stable charges, structures and unlabelled values are HSE06's. A level at or just beyond an edge is of a localised state, and may lie inside the real gap, above all where HSE06's is too narrow. Another functional's values are for the same charges, from its own valence band, and may lie outside its own gap. They're left out where no such state was obtained in it, or its lowest isn't counted. A state isn't counted if a carrier has over 30% of its weight spread on the far half of the atoms, so shallow, hydrogen-like levels are missing, and such a donor or acceptor shows as charged across the gap. Nor is one in which the host breaks down at an extreme charge, by joining its anions with more holes than the parts bring or by further atoms leaving their sites, though most that have a milder charge's shape do count, as do most pairs with v_O at +2. Such states weren't searched in full. A state's energy is its cell's less the perfect cell's, with its electrons exchanged at the valence band's top and no reservoir for its atoms. Its nearest atoms are in Å from its middle. An atom's moment is the spin in its share of the cell, which can be a neighbour's dangling bond's. A small v is a vacancy.", "notes_with_values_in_HSE06_unless_they_name_another_method": [], "band_gap_eV": {"HSE06": 0.75, "r2SCAN": 0.35}, "binding_energies": {"at_fixed_charge": [{"reaction": "As_Ge(+1) + As_Ge(+1) → As_Ge–As_Ge(+2)", "binding_eV": {"HSE06": -0.55, "r2SCAN": -0.53, "r2SCAN_in_the_large_cell": -0.52}}, {"reaction": "As_Ge(+1) + As_Ge(+1) + e⁻ → As_Ge–As_Ge(+1)", "binding_eV": {"HSE06": -0.11}}, {"reaction": "As_Ge(+1) + As_Ge(+1) + 2 e⁻ → As_Ge–As_Ge(0)", "binding_eV": {"HSE06": 0.19}}], "by_fermi_level_in_HSE06": [{"fermi_level": "the valence band's top", "reaction": "As_Ge(+1) + As_Ge(+1) → As_Ge–As_Ge(+2)", "binding_eV": {"HSE06": -0.55}}, {"fermi_level": "mid-gap", "reaction": "As_Ge(+1) + As_Ge(+1) + e⁻ → As_Ge–As_Ge(+1)", "binding_eV": {"HSE06": -0.49}}, {"fermi_level": "the conduction band's bottom", "reaction": "As_Ge(+1) + As_Ge(+1) + 2 e⁻ → As_Ge–As_Ge(0)", "binding_eV": {"HSE06": 0.19}}], "between_neutral_defects_in_HSE06": {"binding_eV": {"HSE06": 0.19}, "with_their_carriers_in_the_crystal": ["As_Ge(+1)"]}, "further_apart_in_r2SCAN": {"charge": 2, "about": "Some pairings beyond nearest neighbours, on the nearest pair's kinds of site, each relaxed once at its spin, with no search. A negative energy means that it's bound more strongly.", "pairings": [{"sites_apart_Å": 4.01, "energy_above_the_nearest_pair_eV": {"r2SCAN": -0.31}}, {"sites_apart_Å": 4.71, "energy_above_the_nearest_pair_eV": {"r2SCAN": -0.35}}, {"sites_apart_Å": 5.68, "energy_above_the_nearest_pair_eV": {"r2SCAN": -0.38}}]}}, "stable_charges_in_HSE06": [2, 1, 0], "charge_transition_levels": [{"transition": "(+2/+1)", "above_valence_band_eV": {"HSE06": 0.31, "r2SCAN": 0.07, "r2SCAN_in_the_large_cell": 0.09}, "below_conduction_band_in_HSE06_eV": 0.44}, {"transition": "(+1/0)", "above_valence_band_eV": {"HSE06": 0.45, "r2SCAN": 0.32, "r2SCAN_in_the_large_cell": 0.33}, "below_conduction_band_in_HSE06_eV": 0.3}], "parts_alone": {"As_Ge": {"stable_charges_in_HSE06": [1], "charge_transition_levels": []}}, "states": [{"method": "HSE06, with r²SCAN's change to the finer mesh in its energy", "charge": 2, "stable_for_fermi_levels_eV": [0.0, 0.31], "net_spin_μB": 0, "structure": "One As lies on a 4-fold site of Ge, with 1 As at 2.50 Å and 3 Ge at 2.52 Å. One As lies on a 4-fold site of Ge, with 1 As at 2.50 Å and 3 Ge at 2.52 Å. Those two atoms are 2.50 Å apart.", "energy_eV": {"HSE06": -1122.227}, "of_which_Kumagai_Oba_correction_eV": 0.304, "nearest_atoms": ["As 0.72 -0.72 0.72", "As -0.72 0.72 -0.72", "Ge 2.16 -2.16 -0.75", "Ge -2.16 2.16 0.75", "Ge -2.16 -0.75 -2.16", "Ge 2.16 0.76 2.16", "Ge -0.76 -2.17 2.17", "Ge 0.76 2.17 -2.17"]}, {"method": "HSE06, with r²SCAN's change to the finer mesh in its energy", "charge": 1, "stable_for_fermi_levels_eV": [0.31, 0.45], "net_spin_μB": 1, "structure": "One As lies on a 4-fold site of Ge, with 3 Ge at 2.47 to 2.48 Å and 1 As at 2.70 Å. One As lies on a 4-fold site of Ge, with 3 Ge at 2.47 to 2.48 Å and 1 As at 2.70 Å. Those two atoms are 2.70 Å apart. Its largest moments, in μB, are 0.22 on As and 0.22 on As.", "energy_eV": {"HSE06": -1121.919}, "of_which_Kumagai_Oba_correction_eV": 0.085, "nearest_atoms": ["As 0.80 -0.77 0.77", "As -0.80 0.77 -0.77", "Ge 2.19 0.69 2.19", "Ge -2.19 2.19 0.69", "Ge 2.19 -2.19 -0.69", "Ge -2.19 -0.69 -2.19", "Ge 0.69 2.17 -2.17", "Ge -0.69 -2.17 2.17"]}, {"method": "HSE06, with r²SCAN's change to the finer mesh in its energy", "charge": 0, "stable_for_fermi_levels_eV": [0.45, 0.75], "net_spin_μB": 0, "structure": "One As lies between the sites, with 3 Ge at 2.43 Å. One As lies on a 4-fold site of Ge, with 3 Ge at 2.47 Å. A 4-fold site of Ge is empty, 1.20 Å from the As and 2.29 Å from the As. Those two atoms are 3.50 Å apart.", "energy_eV": {"HSE06": -1121.471}, "of_which_Kumagai_Oba_correction_eV": 0, "nearest_atoms": ["As -0.90 -0.91 0.90", "As 1.11 1.11 -1.11", "Ge -1.69 -1.69 -1.26", "Ge -1.69 1.26 1.69", "Ge 1.26 -1.69 1.69", "Ge 2.62 2.62 0.13", "Ge -0.13 2.62 -2.62", "Ge 2.62 -0.13 -2.62", "Ge -3.10 -3.10 0.19", "Ge -3.10 -0.19 3.10", "Ge -0.19 -3.10 3.10"], "next_state_found": {"method": "HSE06, with r²SCAN's change to the finer mesh in its energy", "higher_by_eV": {"HSE06": 0.12}, "net_spin_μB": 0, "structure": "One As lies on a 4-fold site of Ge, with 3 Ge at 2.44 to 2.47 Å and 1 As at 2.81 Å. One As lies on a 4-fold site of Ge, with 3 Ge at 2.44 to 2.47 Å and 1 As at 2.81 Å. Those two atoms are 2.81 Å apart."}}], "search": {"charges_tried": [-2, -1, 0, 1, 2, 3, 4], "r2SCAN_relaxations_in_the_small_cell": 257, "r2SCAN_relaxations_in_the_main_cell": 21, "HSE06_relaxations": 6}, "host_crystal": {"lattice": "relaxed in r²SCAN", "primitive_cell_Å": ["0.0000 2.8377 -2.8377", "-2.8373 -2.8377 0.0000", "0.0000 2.8377 2.8377"], "atoms_Å": ["Ge -2.1280 0.7094 -2.1283", "Ge -0.7093 2.1283 2.1283"], "static_permittivity_in_r2SCAN_xx_yy_zz": [17.6, 17.6, 17.6], "supercells": {"small": {"atoms": 64, "nearest_image_Å": 11.3}, "main": {"atoms": 216, "nearest_image_Å": 17.0, "matrix": [[3, 6, 3], [3, 0, 3], [3, 0, -3]], "k_point": [0.23, -0.23, -0.25]}, "large": {"atoms": 440, "nearest_image_Å": 23.7}}}, "run_times": ["search of many r²SCAN relaxations, four at a time, in the small cell, 9 runs (64 atoms): 673 to 1,982 s each on 16 vCPUs (AMD EPYC).", "r²SCAN relaxation, in the main cell: 79 s on 32 vCPUs (AMD EPYC).", "r²SCAN relaxation, in the main cell, 24 runs: 6 to 19 s each on one H100.", "HSE06 band edges, in the primitive cell (2 atoms): 10 s on 32 vCPUs (AMD EPYC).", "r²SCAN band edges, in the primitive cell, 2 runs (2 atoms): 6 to 20 s each on 32 vCPUs (AMD EPYC).", "HSE06 relaxation, in the main cell, 7 runs: 16 to 47 s each on one H100.", "r²SCAN single point, in the main cell on 2×2×2 k-points: 239 s on 32 vCPUs (AMD EPYC).", "r²SCAN single point, in the main cell on 2×2×2 k-points, 12 runs: 10 to 21 s each on one H100.", "r²SCAN single point, in the main cell, 4 runs: 5 to 7 s each on one H100.", "r²SCAN relaxation, in the large cell, 4 runs: 14 to 33 s each on one H100."]}